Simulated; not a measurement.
{"formula": "Ca3InSn2", "space_group": "P4/mmm", "property": "Bader charges", "method": {"name": "r²SCAN, with Bader's analysis of the density", "program": "our DFT code", "known_error": "In our tests on over 100 crystals, our DFT code's and VASP's mean charges of an element differed by 0.01 e in the median, and by about 0.3 e at most, in perchlorates, where our DFT code's match a calculation with all the electrons."}, "notes": ["A Bader charge is not an oxidation state: in a salt it's usually smaller, and in an alloy it also counts how the atoms share the space.", "Our own script averages the atoms' charges, and gives any maximum of the density on a bond between two like atoms of a non-metal or metalloid to those atoms.", "Electrons between the atoms, as in an electride, count as an atom's unless the density has a maximum there.", "The values leave out spin–orbit coupling."], "values": {"mean_charges_e": {"Ca": 1.33, "In": -1.17, "Sn": -1.41}, "mean_basin_volumes_Å3": {"Ca": 15.3, "In": 39.2, "Sn": 42.6}}, "structure": {"cell": {"a": 3.824, "c": 11.659}, "sites": [["Ca", "1a", 0, 0, 0], ["Ca", "2g", 0, 0, 0.3354], ["In", "1d", 0.5, 0.5, 0.5], ["Sn", "2h", 0.5, 0.5, 0.1741]], "relaxed_in": "r²SCAN", "starting_structure": "a calculated one from the Alexandria database"}, "ground_state": {"method": "r²SCAN", "program": "our DFT code", "energy_above_hull_meV_per_atom": 88, "magnetic_order": "none"}, "run_times": {"this_property": ["Our DFT code, r²SCAN single point with Bader charges (6 atoms, 486 k-points): 12 s on 4 vCPUs (AMD EPYC)."]}}